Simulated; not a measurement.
{"property": "formation energy and charge levels of a defect in a 2D semiconductor or insulator", "host": "monolayer PtSe₂ (1T)", "formula": "PtSe2", "defect": "Hf on a site of Se", "symbol": "Hf_Se", "series": ["Atoms on a site of Se, in monolayer PtSe₂, with what is put in changing", "Monolayers with Hf on the site of an anion, with the host changing"], "method": "Plane-wave PAW DFT in our DFT code, on a free-standing monolayer that repeats only in its plane, with no symmetry and no vibrations. r²SCAN+rVV10 made 96 rough relaxations in a cell of 36 sites at one k-point, from different sites, remade bonds, random moves and net spins, and from the lowest neutral shapes among 120 relaxations in a learned potential. The search had no starts from the learned potential PET-MAD. In 3,051 other cases its starts gave a neutral form over 0.1 eV (4% of a typical gap) below the other first starts' in 1.0%, and such a form of another defect in 2.4%. That test covered only neutral states. r²SCAN+rVV10 relaxed the lowest few at each charge in the main cell of 75 sites at Γ, and HSE06, which has no dispersion here, relaxed the lowest few of those, and each charge's shape at the next. r²SCAN+rVV10 also tried HSE06's lowest. rev-vdW-DF2 relaxed only r²SCAN+rVV10's lowest, or failing that HSE06's. Each of these three functionals has its own lattice, which is held. Forces were brought under 0.025 eV/Å. The charges from −2 to +2 were tried. The screened hybrid is a single point on HSE06's structure. It is r²SCAN with a share of exact exchange that follows the sheet's calculated screening, from 6% at short range to 100% at long range. Spin–orbit coupling is only in the values that name it, which are single points with any moment along the normal. Each listed charge's lowest state in the main cell was tested by our DFT code's search for lower electronic states. A charged cell is corrected to a lone defect by our own form of the dielectric-slab correction (after Komsa and others, Phys. Rev. X 4, 031044), with r²SCAN+rVV10's static polarisabilities and the far atoms' potentials.", "lab_check_and_known_error": "This kind missed its lab check for levels, sites and ionisation energies, and passed it for the type of doping. The levels were measured by tunnelling in Mo and W dichalcogenides on substrates, while these sheets are free, and are themselves uncertain by 0.1 to 0.35 eV. With spin–orbit shifts added, HSE06's one-electron levels missed 21 measured depths by 0.30 eV on average (14% of the gap, against a mark of 10%), mostly by being shallower, and ordered 87% of clearly different pairs rightly. Its charge transition levels missed 12 by 0.29 eV (15%), the screened hybrid's by 0.27 (14%), and both ordered only 55% rightly. HSE06 had the measured type of doping in 24 of 26 cases, and the site, shape or spin in 10 of 14, some of them measured on thicker crystals, and two hosts' ionisation energies missed by 3% on average. Before doubtful measurements were set aside those were 25 of 29, 10 of 15 and, for three hosts, 6%. No formation energy was checked against a measurement. In r²SCAN+rVV10, and mostly in Mo and W dichalcogenides, a cell about twice as large moved formation energies and levels by 0.02 eV on average (under 1% of the mean energy or gap), though a shallow carrier's can move by 0.2. In that functional VASP repeated 49 formation energies to 0.02 eV on average (0.7% of their mean size), and 99 levels to under 0.01 eV (0.3% of the gap). In 59 cases from across this kind, a search with three times the starts found an HSE06 state that was over 0.1 eV lower (4% of a typical gap) at 10 of 195 charges, by up to 0.85 eV, though at none in a Mo or W dichalcogenide.", "definitions": "A defect counts as named while its guests stay near their sites and no other atom leaves its own by most of a bond. Other defects of the same atoms, such as swaps, weren't searched in full. Charge transition levels are thermodynamic, between the lowest shapes and spins found at each charge, and include the weakly screened energy of charging a sheet in vacuum. Of the band gaps, only the screened hybrid's and G₀W₀'s have that energy too, so a level just beyond another method's edge (a negative depth) can be inside a free sheet's gap. The screened hybrid's depths can be a few tenths of an eV too large, as its gap is mostly wider than G₀W₀'s and lacks spin–orbit coupling. A substrate or a dielectric would narrow the gap, and make donors and acceptors shallower. A carrier spreads over the cell if its mean weight on the outer half of the atoms is over 60% of that on all. A charge that is only such a carrier isn't counted, and a method that doesn't hold a charge has no value for its levels. A defect that is positive at mid-gap acts as a donor, and one that is negative as an acceptor, while a neutral one may still be a deep trap. There two charges are given where a level lies within 0.1 eV, and a neutral defect's spread carrier counts as given up. The screening length is 2π times the in-plane polarisability. One-electron levels are Kohn–Sham eigenvalues above that method's valence band, aligned by the far atoms with no charge correction. They're among the ten bands on either side of the last filled one, less those that spread over the cell. Without spin or spin–orbit coupling each holds two electrons. HSE06's solid reservoirs have r²SCAN+rVV10's cells, which are scaled to its own minimum unless they hold layers, chains or molecules. In a limit that is rich in one of the host's elements, the monolayer sets the other's, and no further compound is considered. A method in which the monolayer is unstable against its elements has no such limits. Heights count from the bent sheet, and nearest atoms are in Å from the defect's middle, with z along the normal. Moments are Hirshfeld's. A small v is a vacancy.", "notes": ["HSE06 suits metals poorly, so its formation energies that rest on metallic Pt are less sure, though the levels don't rest on that. In HSE06, r²SCAN+rVV10 and rev-vdW-DF2 that metal has a cohesion of about 4.9, 6.1 and 5.9 eV an atom.", "In HSE06 and r²SCAN+rVV10 neutral Hf_Se is metastable, since the same atoms are lower as another defect, which is described at the end. No barrier between them was calculated, and no other neutral value is of that form.", "Hf_Se(+2) has another spin within 0.05 eV in HSE06, so its spin is undecided.", "Hf_Se(+2) has opposed moments in HSE06, which favours them, so it may be a broken-symmetry stand-in for the true spin state. Its largest moment is 0.4 μB there, and 0.4 in r²SCAN+rVV10.", "Hf_Se(+1) has opposed moments in HSE06, which favours them, so it may be a broken-symmetry stand-in for the true spin state. Its largest moment is 0.5 μB there, and 0.4 in r²SCAN+rVV10.", "In HSE06 the level to the charge -2 lies well inside the conduction band, and isn't listed."], "host_values": {"lattice_constants_Å": {"HSE06": [3.692], "r²SCAN+rVV10": [3.684], "rev-vdW-DF2": [3.719]}, "bonds_in_HSE06_Å": {"Pt–Se": [2.5]}, "band_gap_eV": {"HSE06": 1.98, "screened hybrid": 2.47, "r²SCAN+rVV10": 1.57, "rev-vdW-DF2": 1.3, "r²SCAN+rVV10 with spin–orbit coupling": 1.4, "G₀W₀ from r²SCAN, on HSE06's structure": 2.35}, "valence_band_from_the_vacuum_eV": {"HSE06": -6.13, "screened hybrid": -6.44, "r²SCAN+rVV10": -5.95, "rev-vdW-DF2": -5.86, "r²SCAN+rVV10 with spin–orbit coupling": -5.75}, "static_screening_length_in_r²SCAN+rVV10_Å": 45.9, "formation_energy_eV_per_formula_unit": {"HSE06": -1.55, "r²SCAN+rVV10": -1.06, "rev-vdW-DF2": -0.88}}, "formation_energy_when_neutral_eV": {"caution": "Some of these results are doubtful; see the notes after them.", "from hcp Hf and solid Se (P3_121)": {"HSE06": 0.72, "r²SCAN+rVV10": 0.77, "rev-vdW-DF2": 0.7}, "on the two limits": "They are lower bounds, since a guest's own compounds with the host's elements may form first, which can raise them by several eV.", "Pt-rich, with Hf from hcp Hf": {"HSE06": -0.05, "r²SCAN+rVV10": 0.23, "rev-vdW-DF2": 0.26}, "Se-rich, with Hf from hcp Hf": {"HSE06": 0.72, "r²SCAN+rVV10": 0.77, "rev-vdW-DF2": 0.7}, "notes_on_the_results": {"caution": ["The defect overlaps its images, so this value depends on the cell's size. In r²SCAN+rVV10 it moves by +0.25 eV from Γ to the zone's boundary. At the charge 0 the same atoms were 1.7 eV lower as another defect, in HSE06, which isn't counted."]}}, "charge_with_the_Fermi_level_at_mid_gap": {"HSE06": "0", "screened hybrid": "0", "r²SCAN+rVV10": "0", "rev-vdW-DF2": "0"}, "charges_stable_within_the_gap": {"HSE06": [1, 0, -1], "screened hybrid": [1, 0, -1]}, "charge_transition_levels": [{"transition": "(+2/+1)", "caution": "Some of these results are doubtful; see the notes after them.", "from_the_vacuum_eV": {"HSE06": -6.56, "screened hybrid": -6.59, "r²SCAN+rVV10": -6.56, "rev-vdW-DF2": -6.51, "r²SCAN+rVV10 with spin–orbit coupling": -6.53}, "above_the_valence_band_eV": {"HSE06": -0.43, "screened hybrid": -0.15, "r²SCAN+rVV10": -0.61, "rev-vdW-DF2": -0.65, "r²SCAN+rVV10 with spin–orbit coupling": -0.78}, "below_the_conduction_band_eV": {"HSE06": 2.41, "screened hybrid": 2.62, "r²SCAN+rVV10": 2.18, "rev-vdW-DF2": 1.96, "r²SCAN+rVV10 with spin–orbit coupling": 2.18}, "notes_on_the_results": {"caution": ["At the charge +1 the same atoms were 0.5 eV lower as another defect, in r²SCAN+rVV10's rough search, though against the neutral state the counted one then gained most of that in the main cell."]}}, {"transition": "(+1/0)", "caution": "Some of these results are doubtful; see the notes after them.", "from_the_vacuum_eV": {"HSE06": -5.9, "screened hybrid": -5.9, "r²SCAN+rVV10": -5.93, "rev-vdW-DF2": -5.94, "r²SCAN+rVV10 with spin–orbit coupling": -5.92}, "above_the_valence_band_eV": {"HSE06": 0.23, "screened hybrid": 0.54, "r²SCAN+rVV10": 0.02, "rev-vdW-DF2": -0.08, "r²SCAN+rVV10 with spin–orbit coupling": -0.17}, "below_the_conduction_band_eV": {"HSE06": 1.75, "screened hybrid": 1.93, "r²SCAN+rVV10": 1.55, "rev-vdW-DF2": 1.38, "r²SCAN+rVV10 with spin–orbit coupling": 1.56}, "notes_on_the_results": {"caution": ["The defect overlaps its images, so this value depends on the cell's size. In r²SCAN+rVV10 it moves by +0.13 eV from Γ to the zone's boundary. At the charge +1 the same atoms were 0.5 eV lower as another defect, in r²SCAN+rVV10's rough search, though against the neutral state the counted one then gained most of that in the main cell. At the charge 0 the same atoms were 1.7 eV lower as another defect, in HSE06, which isn't counted."]}}, {"transition": "(0/-1)", "caution": "Some of these results are doubtful; see the notes after them.", "from_the_vacuum_eV": {"HSE06": -4.8, "screened hybrid": -4.82, "r²SCAN+rVV10": -4.7, "rev-vdW-DF2": -4.69, "r²SCAN+rVV10 with spin–orbit coupling": -4.67}, "above_the_valence_band_eV": {"HSE06": 1.33, "screened hybrid": 1.63, "r²SCAN+rVV10": 1.25, "rev-vdW-DF2": 1.18, "r²SCAN+rVV10 with spin–orbit coupling": 1.08}, "below_the_conduction_band_eV": {"HSE06": 0.65, "screened hybrid": 0.85, "r²SCAN+rVV10": 0.33, "rev-vdW-DF2": 0.13, "r²SCAN+rVV10 with spin–orbit coupling": 0.31}, "notes_on_the_results": {"caution": ["At the charge 0 the same atoms were 1.7 eV lower as another defect, in HSE06, which isn't counted."]}}], "agreement_of_the_methods": "HSE06, r²SCAN+rVV10 and rev-vdW-DF2 agree on the sign of the formation energy from the elements, and span 0.07 eV, or 9% of the largest. HSE06, screened hybrid, r²SCAN+rVV10 and rev-vdW-DF2 agree on its charge at mid-gap. From the vacuum, the 4 functionals' (+2/+1) levels span 0.08 eV, or 4% of HSE06's gap. From the vacuum, the 4 functionals' (+1/0) levels span 0.04 eV, or 2% of HSE06's gap. From the vacuum, the 4 functionals' (0/-1) levels span 0.13 eV, or 7% of HSE06's gap.", "states": [{"charge": 2, "method": "HSE06", "net_spin_μB": 0, "structure": "One Pt lies 1.45 Å along the normal and 0.76 Å sideways from a site of Pt, with 3 Se at 2.39 Å and 1 Hf at 2.59 Å. From it, that site's other neighbours are 2 Se at 4.22 Å. One Hf lies 0.10 Å along the normal and 1.21 Å sideways from a site of Pt, with 4 Se at 2.55 (×2), 3.06 and 3.27 Å and 3 Pt at 2.59 and 2.75 (×2) Å. A site of Se is empty, and around it Pt–Pt is 3.78 Å, against 3.69 Å in the perfect sheet. Those two sites are 2.50 Å apart. The sheet bends by 0.3 Å across the cell.", "largest_moments_μB": ["Se -0.44", "Se 0.44", "Pt 0.16", "Pt -0.16"], "Bader_charges_e": ["Pt -0.27", "Hf +2.05"], "one_electron_levels_in_the_gap_eV": {"HSE06": ["1.01 (×2): up, empty, 57% on Se, 36% on Pt, 6% on Hf", "1.77: up, empty, 52% on Se, 37% on Pt, 11% on Hf", "1.94: up, empty, 57% on Se, 37% on Pt, 5% on Hf", "1.01 (×2): down, empty, 57% on Se, 36% on Pt, 6% on Hf", "1.77: down, empty, 52% on Se, 37% on Pt, 11% on Hf", "1.94: down, empty, 57% on Se, 37% on Pt, 5% on Hf"], "r²SCAN+rVV10 with spin–orbit coupling": ["0.38 (×2): empty", "0.43: empty", "0.46: empty", "1.21 (×2): empty"]}, "charge_correction_eV": 2.97, "nearest_atoms": ["Pt -1.22 0.70 1.61", "Hf 0.49 -0.28 -0.06", "Se -2.13 1.23 -0.54", "Se -0.35 2.92 1.75", "Se -2.71 -1.16 1.75", "Se 1.46 1.55 -1.54", "Se -0.61 -2.04 -1.54", "Pt 3.16 0.36 -0.09", "Pt 1.27 -2.91 -0.09", "Se 3.09 -1.78 -1.36", "Pt -2.35 3.57 0.29", "Pt -4.27 0.25 0.29", "Se -4.28 2.47 1.57", "Se 3.06 -3.90 1.25", "Se 4.91 -0.70 1.24", "Se 3.20 2.44 1.24", "Se -0.52 -4.00 1.24", "Pt -2.42 -2.94 0.02", "Pt 1.34 3.57 0.02"], "next_states_found": [{"higher_by_eV": {"HSE06": 0.02}, "net_spin_μB": 2, "structure": "One Pt lies 1.40 Å along the normal and 0.74 Å sideways from a site of Pt, with 3 Se at 2.38 (×2) and 2.40 Å and 1 Hf at 2.58 Å. From it, that site's other neighbours are 2 Se at 4.17 Å. One Hf lies 0.06 Å along the normal and 1.30 Å sideways from a site of Pt, with 4 Se at 2.56 (×2) and 3.17 (×2) Å and 3 Pt at 2.58 and 2.71 (×2) Å. A site of Se is empty, and around it Pt–Pt is 3.84 Å, against 3.69 Å in the perfect sheet. Those two sites are 2.49 Å apart. The sheet bends by 0.3 Å across the cell."}, {"higher_by_eV": {"HSE06": 0.14}, "net_spin_μB": 0, "structure": "One Pt lies 1.54 Å along the normal and 0.87 Å sideways from a site of Pt, with 3 Se at 2.39 Å and 1 Hf at 2.59 Å. From it, that site's other neighbours are 2 Se at 4.34 Å. One Hf lies 0.13 Å along the normal and 0.99 Å sideways from a site of Pt, with 3 Se at 2.52 (×2) and 2.86 Å and 3 Pt at 2.59 and 2.84 (×2) Å. A site of Se is empty, and around it Pt–Pt is 3.54 Å, against 3.69 Å in the perfect sheet. Those two sites are 2.50 Å apart. The sheet bends by 0.3 Å across the cell."}]}, {"charge": 1, "method": "HSE06", "net_spin_μB": 1, "structure": "One Pt lies 1.54 Å along the normal and 0.78 Å sideways from a site of Pt, with 3 Se at 2.39 (×2) and 2.67 Å and 1 Hf at 2.50 Å. From it, that site's other neighbours are 2 Se at 4.29 Å. One Hf lies 0.16 Å along the normal and 0.95 Å sideways from a site of Pt, with 3 Pt at 2.50 and 2.89 (×2) Å and 4 Se at 2.54 (×2), 2.89 and 3.50 Å. A site of Se is empty, and around it Pt–Pt is 3.70 Å, against 3.69 Å in the perfect sheet. Those two sites are 2.49 Å apart. The sheet bends by 0.2 Å across the cell.", "largest_moments_μB": ["Pt 0.45", "Se 0.39", "Se -0.38", "Se 0.35", "Pt -0.18", "Pt 0.18"], "Bader_charges_e": ["Pt -0.32", "Hf +2.05"], "one_electron_levels_in_the_gap_eV": {"HSE06": ["0.09: up, filled, 68% on Se, 30% on Pt", "1.13: up, empty, 59% on Se, 33% on Pt, 8% on Hf", "1.85: up, empty, 54% on Se, 37% on Pt, 9% on Hf", "1.13: down, empty, 59% on Se, 33% on Pt, 8% on Hf", "1.45: down, empty, 50% on Se, 44% on Pt, 5% on Hf", "1.86: down, empty, 54% on Se, 38% on Pt, 8% on Hf"], "r²SCAN+rVV10 with spin–orbit coupling": ["0.03: filled", "0.53: empty", "0.58: empty", "0.83: empty", "1.26 (×2): empty"]}, "charge_correction_eV": 0.74, "nearest_atoms": ["Pt -1.34 0.78 1.65", "Hf 0.16 -0.09 -0.15", "Se -2.28 1.32 -0.78", "Se -2.85 -1.08 1.72", "Se -0.49 3.00 1.72", "Se -0.75 -1.99 -1.58", "Se 1.34 1.65 -1.58", "Pt 1.16 -2.80 -0.15", "Pt 3.01 0.40 -0.15", "Pt -4.36 0.31 0.23", "Pt -2.45 3.62 0.23", "Se 2.99 -1.72 -1.42", "Se -4.35 2.51 1.51", "Se 2.95 -3.81 1.19", "Se 4.77 -0.65 1.19", "Se -0.61 -3.89 1.23", "Se 3.06 2.47 1.23", "Pt 1.22 3.64 0.01", "Pt -2.54 -2.88 0.01"], "next_states_found": [{"higher_by_eV": {"HSE06": 0.05}, "net_spin_μB": 3, "structure": "One Pt lies 1.48 Å along the normal and 0.74 Å sideways from a site of Pt, with 3 Se at 2.39 (×2) and 2.64 Å and 1 Hf at 2.50 Å. From it, that site's other neighbours are 2 Se at 4.22 Å. One Hf lies 0.11 Å along the normal and 1.09 Å sideways from a site of Pt, with 3 Pt at 2.50 and 2.82 (×2) Å and 4 Se at 2.55 (×2), 3.04 and 3.34 Å. A site of Se is empty, and around it Pt–Pt is 3.79 Å, against 3.69 Å in the perfect sheet. Those two sites are 2.50 Å apart. The sheet bends by 0.2 Å across the cell."}, {"higher_by_eV": {"HSE06": 0.06}, "net_spin_μB": 1, "structure": "One Pt lies 1.48 Å along the normal and 0.74 Å sideways from a site of Pt, with 3 Se at 2.39 (×2) and 2.64 Å and 1 Hf at 2.50 Å. From it, that site's other neighbours are 2 Se at 4.22 Å. One Hf lies 0.11 Å along the normal and 1.10 Å sideways from a site of Pt, with 3 Pt at 2.50 and 2.81 (×2) Å and 4 Se at 2.55 (×2), 3.05 and 3.33 Å. A site of Se is empty, and around it Pt–Pt is 3.80 Å, against 3.69 Å in the perfect sheet. Those two sites are 2.50 Å apart. The sheet bends by 0.2 Å across the cell. Its moments are opposed (a broken-symmetry state), so this isn't a true gap between multiplets."}]}, {"charge": 0, "method": "HSE06", "net_spin_μB": 0, "structure": "One Hf lies 0.13 Å inwards from a site of Se, with 3 Pt at 2.50 Å and 3 Se at 3.26 Å.", "Bader_charges_e": ["Hf +1.86"], "one_electron_levels_in_the_gap_eV": {"HSE06": ["1.83: empty, 42% on Se, 32% on Hf, 26% on Pt"], "r²SCAN+rVV10 with spin–orbit coupling": ["1.28 (×2): empty"]}, "nearest_atoms": ["Hf 0.00 0.00 1.10", "Pt 0.00 -2.19 -0.11", "Pt -1.89 1.09 -0.11", "Pt 1.89 1.09 -0.11", "Se 1.84 -1.07 -1.36", "Se -1.84 -1.06 -1.36", "Se 0.00 2.13 -1.36", "Se 3.68 0.01 1.25", "Se -1.85 3.18 1.25", "Se 1.83 -3.19 1.25", "Se 1.84 3.18 1.25", "Se -1.83 -3.19 1.25", "Se -3.68 0.01 1.25"], "next_states_found": [{"higher_by_eV": {"HSE06": 0.22}, "net_spin_μB": 0, "structure": "One Pt lies 1.45 Å along the normal and 0.76 Å sideways from a site of Pt, with 3 Se at 2.38 (×2) and 2.63 Å and 1 Hf at 2.50 Å. From it, that site's other neighbours are 2 Se at 4.14 Å. One Hf lies 1.22 Å sideways from a site of Pt, with 3 Pt at 2.50, 2.69 and 2.77 Å and 4 Se at 2.58 (×2), 3.26 and 3.33 Å. A site of Se is empty, and around it Pt–Pt is 3.76 Å, against 3.69 Å in the perfect sheet. Those two sites are 2.50 Å apart. The sheet bends by 0.3 Å across the cell. Its moments are opposed (a broken-symmetry state), so this isn't a true gap between multiplets."}, {"higher_by_eV": {"HSE06": 0.22}, "net_spin_μB": 2, "structure": "One Pt lies 1.46 Å along the normal and 0.76 Å sideways from a site of Pt, with 3 Se at 2.38 (×2) and 2.63 Å and 1 Hf at 2.50 Å. From it, that site's other neighbours are 2 Se at 4.16 Å. One Hf lies 1.19 Å sideways from a site of Pt, with 3 Pt at 2.50, 2.70 and 2.77 Å and 4 Se at 2.58 (×2), 3.22 and 3.35 Å. A site of Se is empty, and around it Pt–Pt is 3.74 Å, against 3.69 Å in the perfect sheet. Those two sites are 2.50 Å apart. The sheet bends by 0.3 Å across the cell."}]}, {"charge": -1, "method": "HSE06", "net_spin_μB": 1, "structure": "One Pt lies 1.41 Å along the normal and 0.72 Å sideways from a site of Pt, with 3 Se at 2.38 (×2) and 2.61 Å and 1 Hf at 2.52 Å. From it, that site's other neighbours are 2 Se at 4.05 Å. One Hf lies 1.13 Å inwards and 0.75 Å sideways from a site of Se, with 3 Pt at 2.52 and 2.64 (×2) Å and 4 Se at 2.62 (×2), 3.23 and 3.47 Å. Those two sites are 2.50 Å apart. The sheet bends by 0.3 Å across the cell.", "largest_moments_μB": ["Pt 0.43", "Se 0.36"], "Bader_charges_e": ["Pt -0.40", "Hf +2.05"], "one_electron_levels_in_the_gap_eV": {"HSE06": ["0.25: up, filled, 62% on Se, 36% on Pt", "0.45: up, filled, 73% on Se, 23% on Pt, 5% on Hf", "0.58: up, filled, 69% on Se, 26% on Pt, 5% on Hf", "0.44: down, filled, 73% on Se, 22% on Pt", "0.58: down, filled, 69% on Se, 26% on Pt, 5% on Hf", "1.61: down, empty, 51% on Se, 44% on Pt", "1.94: down, empty, 57% on Se, 38% on Pt"], "r²SCAN+rVV10 with spin–orbit coupling": ["0.15: filled", "0.36 (×2): filled", "0.51 (×2): filled", "0.97: empty", "1.35: empty"]}, "charge_correction_eV": 0.73, "nearest_atoms": ["Pt 0.00 -1.42 1.54", "Hf 0.00 0.68 0.16", "Se 0.00 -2.66 -0.75", "Se 2.34 -1.82 1.71", "Se -2.34 -1.82 1.71", "Se 1.99 0.35 -1.50", "Se -1.99 0.35 -1.50", "Pt -1.91 2.47 -0.19", "Pt 1.91 2.47 -0.19", "Se 0.00 3.50 -1.41", "Pt 1.90 -3.88 0.29", "Pt -1.90 -3.88 0.29", "Se 0.00 -4.97 1.59", "Se 1.85 4.53 1.16", "Se -1.85 4.53 1.16", "Se 3.72 1.49 1.18", "Se -3.72 1.49 1.18", "Pt 3.75 -0.70 -0.01", "Pt -3.75 -0.70 -0.01"], "next_states_found": [{"higher_by_eV": {"HSE06": 0.65}, "net_spin_μB": 1, "structure": "One Hf lies 0.14 Å inwards from a site of Se, with 3 Pt at 2.51 Å and 3 Se at 3.22 Å."}]}], "lowest_neutral_shapes_of_the_search": [{"method": "r²SCAN+rVV10, roughly, in the small cell", "above_the_lowest_eV": 0.0, "net_spin_μB": 0, "structure": "One Hf lies 0.12 Å inwards from a site of Se, with 3 Pt at 2.49 Å and 3 Se at 3.29 (×2) and 3.31 Å."}, {"method": "r²SCAN+rVV10, roughly, in the small cell", "above_the_lowest_eV": 0.17, "net_spin_μB": 2, "structure": "One Pt lies 1.44 Å along the normal and 0.79 Å sideways from a site of Pt, with 3 Se at 2.38 (×2) and 2.65 Å and 1 Hf at 2.49 Å. From it, that site's other neighbours are 2 Se at 4.11 Å. One Hf lies 0.11 Å along the normal and 1.25 Å sideways from a site of Pt, with 3 Pt at 2.49, 2.68 and 2.70 Å and 4 Se at 2.58 (×2), 3.32 and 3.38 Å. A site of Se is empty, and around it Pt–Pt is 3.69 Å, against 3.68 Å in the perfect sheet. Those two sites are 2.51 Å apart. The sheet bends by 0.2 Å across the cell."}, {"method": "r²SCAN+rVV10, roughly, in the small cell", "above_the_lowest_eV": 1.21, "net_spin_μB": 0, "structure": "One Hf lies 0.79 Å inwards and 0.81 Å sideways from a site of Se, with 4 Pt at 2.54 (×2), 2.71 and 3.54 Å and 5 Se at 2.58, 2.81, 3.00, 3.30 and 3.46 Å. Of the host's atoms, these have drawn together: Pt–Pt from 3.68 to 2.82 Å. Of the host's atoms, these have drawn apart: Pt–Se from 2.51 to 3.55 Å."}], "the_same_neutral_atoms_as_another_defect": {"lower_by_eV": {"HSE06": 1.66, "r²SCAN+rVV10": 1.71}, "method": "HSE06", "net_spin_μB": 0, "structure": "One Pt lies 0.05 Å outwards and 0.11 Å sideways from a site of Se, with 1 Hf at 2.57 Å and 2 Pt at 2.58 Å. One Hf lies 0.17 Å sideways from a site of Pt, with 5 Pt at 2.57, 3.53 (×2), 3.68 and 3.70 Å and 5 Se at 2.65 (×2), 2.66 and 2.73 (×2) Å. Those two sites are 2.50 Å apart."}, "run_times": ["r²SCAN+rVV10 single point in our DFT code (36 atoms): 16 s on 4 vCPUs (AMD EPYC).", "r²SCAN+rVV10 rough relaxations of the search, up to eight in turn, in our DFT code, 21 runs (36 atoms): 38 to 1,560 s each on 4 vCPUs (AMD EPYC 9755).", "relaxations with a learned potential, and not DFT (36 atoms): 5 s on one shared H100.", "r²SCAN+rVV10 single point in our DFT code, 7 runs (75 atoms): 33 to 192 s each on 16 vCPUs (AMD EPYC, AMD EPYC 9755, Intel Xeon 6975P-C).", "r²SCAN+rVV10 relaxation in our DFT code, 16 runs (75 atoms): 113 to 536 s each on 16 vCPUs (AMD EPYC 9755, Intel Xeon 6975P-C).", "HSE06 single point in our DFT code (75 atoms): 15 s on one H200.", "HSE06 relaxation in our DFT code, 22 runs (75 atoms): 11 to 59 s each on one H100.", "r²SCAN+rVV10 search for a lower electronic state in our DFT code, 8 runs (75 atoms): 280 to 988 s each on 16 vCPUs (AMD EPYC 9755, Intel Xeon 6975P-C).", "HSE06 search for a lower electronic state in our DFT code, 6 runs (75 atoms): 26 to 74 s each on one H100.", "screened hybrid single point in our DFT code (75 atoms): 23 s on one H200.", "screened hybrid single point with a search for a lower electronic state in our DFT code, 5 runs (75 atoms): 72 to 88 s each on one H100.", "rev-vdW-DF2 single point in our DFT code (75 atoms): 21 s on 16 vCPUs (AMD EPYC).", "rev-vdW-DF2 relaxation with a search for a lower electronic state in our DFT code, 5 runs (75 atoms): 66 to 474 s each on 16 vCPUs (AMD EPYC 9755).", "r²SCAN+rVV10 spin–orbit single point in our DFT code (75 atoms): 12 s on one H100.", "r²SCAN+rVV10 spin–orbit single point with a search for a lower electronic state in our DFT code, 5 runs (75 atoms): 20 to 42 s each on one H100."]}